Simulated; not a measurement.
{"formula": "Ba6SbTe2I3", "space_group": "C2/m", "property": "band gap", "method": {"name": "HSE06, without phonons or spin–orbit coupling, but for the values that name the coupling", "program": "dft", "known_error": "In our tests HSE06 closed several narrow gaps, of up to 0.3 eV, and an optical one of 0.75 eV. A zero can also be false where the real crystal has a lower symmetry."}, "notes": ["The calculation keeps the crystal's symmetry, so it could miss a gap that needs orbitals or charges to order, or atoms to pair."], "values": {"band_gap_eV": 0.0, "band_gap_with_spin_orbit_eV": 0.0}, "structure": {"cell": {"a": 8.621, "b": 14.928, "c": 8.528, "beta": 109.73}, "sites": [["Ba", "4i", 0.2512, 0, 0.7683], ["Ba", "8j", 0.2409, 0.1642, 0.2303], ["Sb", "2a", 0, 0, 0], ["Te", "4g", 0, 0.3335, 0], ["I", "2d", 0, 0.5, 0.5], ["I", "4h", 0, 0.1684, 0.5]], "relaxed_in": "r²SCAN+rVV10", "starting_structure": "a calculated one from the Alexandria database"}, "ground_state": {"method": "r²SCAN+rVV10", "program": "dft", "energy_above_hull_meV_per_atom": 0, "band_gap_eV": 0.0, "band_gap_with_spin_orbit_eV": 0.0, "magnetic_order": "none"}, "notes_on_the_results": {"notes": ["When HSE06 is made self-consistent with spin–orbit coupling, there is still no gap."]}, "run_times": {"this_property": ["HSE06 single point with band energies (12 atoms, 36 k-points, bands at 9 k-points): 42 s on 32 vCPUs (Intel Xeon).", "r²SCAN+SOC single point with band energies (12 atoms, 4×4×4 k-mesh, with a search for the band edges over many further k-points): 46 s on 16 vCPUs (AMD EPYC).", "HSE06+SOC single point with band energies (12 atoms, 36 k-points, bands at 4 k-points): 9.2 min on 32 vCPUs (Intel Xeon).", "r²SCAN single point (12 atoms, 3×3×3 k-mesh): 14 s on 4 vCPUs (Intel Xeon).", "r²SCAN single point (12 atoms, 192 k-points): 13 s on 16 vCPUs (AMD EPYC).", "r²SCAN single point with band energies (12 atoms, 96 k-points, bands at 160 k-points): 18 s on 16 vCPUs (AMD EPYC).", "Together these used 5.7 vCPU-hours."]}}